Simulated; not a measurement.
{"formula": "SrCa4Te5", "space_group": "I4/mmm", "property": "electronic permittivity and Born charges", "method": {"name": "HSE06 perturbation theory, with the ions held, on the structure from r²SCAN+rVV10", "program": "dft", "known_error": "In our tests of HSE06 on 19 crystals without moments, the electronic permittivity was typically 2% from the measured one, and at worst 35% too low."}, "notes": ["The indices and the reflectance, at normal incidence, hold well below the gap and above the vibrations, and the polarisability is by Clausius and Mossotti's relation.", "Tensors have x along a and y in the plane of a and b, and a Born tensor is that of the atom at its site's listed position, with a row for each direction of the field. An element's sites are numbered in the structure's order.", "The structure's stability wasn't tested in HSE06.", "The values leave out spin–orbit coupling.", "The remaining notes are on the crystal's structure and ground state.", "The gap in r²SCAN+rVV10 is typically 20 to 30% too narrow, by our tests.", "With spin–orbit coupling a gap in r²SCAN+rVV10 is usually too narrow, so it needn't be nearer the real one than the gap without."], "caution": "Some of these results are doubtful; see the notes after them.", "values": {"electronic_permittivity": 5.68, "refractive_index": 2.38, "principal_refractive_indices": [2.383, 2.383, 2.383], "birefringence": 0.0, "reflectance_below_the_gap": 0.167, "electronic_polarisability_Å3_per_formula_unit": 48.1, "electronic_permittivity_tensor": [[5.68, 0, 0], [0, 5.68, 0], [0, 0, 5.68]], "born_charges_e": [{"site": "Sr", "mean": 2.32, "tensor": [[2.31, 0, 0], [0, 2.31, 0], [0, 0, 2.35]]}, {"site": "Ca1", "mean": 2.34, "tensor": [[2.35, 0, 0], [0, 2.35, 0], [0, 0, 2.33]]}, {"site": "Ca2", "mean": 2.38, "tensor": [[2.37, 0, 0], [0, 2.37, 0], [0, 0, 2.38]]}, {"site": "Te1", "mean": -2.34, "tensor": [[-2.29, 0, 0], [0, -2.29, 0], [0, 0, -2.45]]}, {"site": "Te2", "mean": -2.36, "tensor": [[-2.39, 0, 0], [0, -2.39, 0], [0, 0, -2.31]]}, {"site": "Te3", "mean": -2.35, "tensor": [[-2.35, 0, 0], [0, -2.35, 0], [0, 0, -2.36]]}]}, "structure": {"cell": {"a": 4.542, "c": 32.041}, "sites": [["Sr", "2a", 0, 0, 0], ["Ca", "4e", 0, 0, 0.2011], ["Ca", "4e", 0, 0, 0.3987], ["Te", "2b", 0, 0, 0.5], ["Te", "4e", 0, 0, 0.1026], ["Te", "4e", 0, 0, 0.2997]], "relaxed_in": "r²SCAN+rVV10", "starting_structure": "a calculated one from the Alexandria database"}, "ground_state": {"method": "r²SCAN+rVV10", "program": "dft", "energy_above_hull_meV_per_atom": 11, "magnetic_order": "none"}, "notes_on_the_results": {"notes": ["Those differ slightly, which adds to the error of any difference between the runs, and can by itself fail a check.", "The field's k-mesh was a little too coarse. So HSE06's response is corrected by two thirds of the change that r²SCAN shows from that mesh to a converged one, since HSE06's electronic permittivity changed by about that share in our tests. Uncorrected, the mean electronic permittivity is 5.60."]}, "run_times": {"this_property": ["HSE06 single point (10 atoms, 25 k-points): 10 s on 16 vCPUs (AMD EPYC).", "HSE06 DFPT permittivity and Born charges with their ground state (10 atoms, 25 k-points): 11 min on 32 vCPUs (AMD EPYC).", "r²SCAN DFPT permittivity and Born charges with their ground state (10 atoms, 25 k-points): 1.7 min on 4 vCPUs (AMD EPYC).", "r²SCAN DFPT permittivity and Born charges with their ground state (10 atoms, 49 k-points, further k-points of its own for the field's response): 31 s on 16 vCPUs (AMD EPYC).", "Together these used 6.0 vCPU-hours."]}}